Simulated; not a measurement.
{"material": "amorphous Ga₂O₃ on 3C-SiC", "family": "amorphous insulators on silicon, germanium and other cubic channels", "design": {"channel": "3C-SiC", "host": "Ga", "guest": null, "share": 0.2, "nitrogen": 0}, "what": "one periodic stack of amorphous Ga₂O₃ and 3C-SiC(001), with two interfaces", "formula": "Ga40C60O80Si70", "method": "A stack is periodic, with two abrupt interfaces on 3C-SiC(001), and has no native oxide, interlayer, hydrogen or fixed charge. Both of the channel's faces end in Si. The insulator has just enough extra anions to take the electrons of the faces' cut bonds. The insulator was melted and quenched between the faces by the learned potential PET-MAD, with every mass set to 25 u, under restraints that keep the channel whole, its back bonds free of anions, the anions apart and the film unpolarised. Then r²SCAN relaxed it for up to about eight steps at one k-point, with the channel's inner planes held, and lined up the two sides by the potentials at their atoms. The insulator's edges are medians over 6 cells of the glass alone, which PET-MAD quenched and r²SCAN relaxed. They are from PBE0 with 1/ε∞ of exact exchange, in one snapshot of PET-MAD's zero-point and 300 K vibrations. The channel's edges are HSE06's at r²SCAN's lattice, with the valence edge raised as spin–orbit coupling raises r²SCAN's. The code is our DFT code, but for the channel's lattice and spin–orbit shift and the glass's ε∞, which are VASP's.", "check_against_measurements": {"summary": "This method failed its check, against internal photoemission from one group on 12 channels and photoemission from seven groups on silicon. Between channels, a change in the insulator's conduction edge over the channel's valence edge was 0.68 eV off (root mean square), where 0.5 was allowed and predicting no change gives 0.70. A change of insulator was 0.69 eV off for electrons, against 0.64, and 0.87 for holes, against 0.92. Without silica, both were about twice as far off as predicting no change. Against internal photoemission, the conduction edges of insulators other than silica lay 0.5 eV too low on silicon, on average, and 0.5 eV too high on germanium. Barriers for holes were 0.7 eV too high on average, and Al₂O₃'s and HfO₂'s on silicon 0.9 to 2.3 eV too high. Nine of the alloy channels weren't compared, SiGe among them. The channel's gap, which the barrier for electrons subtracts, is unchecked, as are the density, the permittivity and the bonds.", "properties": {}}, "caveats": ["The potential feels no long-range field, and it sets where the ions near the interface end up, and so the interface's dipole. Melting eight pairs again in r²SCAN moved their mean barriers by up to 0.7 eV, and the standard errors leave that out.", "A stack has a gap if r²SCAN gives it over 0.3 eV at its one k-point. The others are averaged in, and the mean is unsound if they are the majority.", "By our own rule, a cell is partly crystallised if its cations' strongest Bragg peak is over half a perfect crystal's. Glassy ones have 0.15 to 0.4 of it, and some lie between.", "The hybrid's gaps of these glasses can miss those of real films by about 2 eV either way. Silica's is 9.9 eV against a measured 8.9 (Afanas'ev and Stesmans, 2000)."], "this_stack": {"electron_barrier_ev": -0.119, "hole_barrier_ev": 2.584, "r2scan_gap_at_one_k_point_ev": 1.687}, "mean_of_all_stacks": {"electron_barrier_ev": -0.382, "hole_barrier_ev": 2.847, "percent_with_a_gap": 100.0}, "partly_crystallised": false, "strongest_bragg_peak_of_the_cations": 0.323, "mean_atom_of_the_channel_faces": {"bonds_to_insulator_anions": 2.0, "bonds_to_insulator_cations": 0.0, "bonds_along_the_face": 0.0, "share_with_under_four_bonds": 0.0}, "largest_force_left_ev_angstrom": 0.061, "quench_ps": 14.4, "structure_from_learned_potential": {"lattice_angstrom": [[8.708, 4.354, 0.0], [-4.354, 8.708, 0.0], [0.0, 0.0, 31.362]], "sites_fractional": [["Si", 0.0279, 0.0064, 0.423], ["Si", 0.3103, 0.1037, 0.4117], ["Si", 0.2319, 0.4048, 0.4178], ["Si", 0.5133, 0.5049, 0.4126], ["Si", 0.3764, 0.7927, 0.4118], ["Si", 0.6615, 0.8919, 0.421], ["Si", 0.5874, 0.195, 0.4127], ["Si", 0.8652, 0.3019, 0.4219], ["Si", 0.8012, 0.6007, 0.4154], ["Si", 0.0923, 0.6976, 0.4146], ["C", 0.2559, 0.2553, 0.3805], ["C", 0.3457, 0.9487, 0.3788], ["C", 0.4475, 0.6494, 0.3793], ["C", 0.5512, 0.3501, 0.3795], ["C", 0.6432, 0.0424, 0.3822], ["C", 0.744, 0.7544, 0.3843], ["C", 0.8467, 0.4483, 0.382], ["C", 0.9493, 0.1526, 0.3887], ["C", 0.0478, 0.8547, 0.3833], ["C", 0.1508, 0.5454, 0.383], ["Si", 0.0984, 0.2032, 0.3491], ["Si", 0.1952, 0.9003, 0.3462], ["Si", 0.2977, 0.5978, 0.3462], ["Si", 0.4016, 0.3017, 0.3454], ["Si", 0.4979, 0.9971, 0.3458], ["Si", 0.5993, 0.7016, 0.3467], ["Si", 0.7011, 0.3997, 0.346], ["Si", 0.8001, 0.0968, 0.3496], ["Si", 0.8964, 0.8041, 0.3488], ["Si", 0.9996, 0.4961, 0.348], ["C", 0.15, 0.05, 0.3124], ["C", 0.45, 0.15, 0.3124], ["C", 0.35, 0.45, 0.3124], ["C", 0.65, 0.55, 0.3124], ["C", 0.55, 0.85, 0.3124], ["C", 0.85, 0.95, 0.3124], ["C", 0.75, 0.25, 0.3124], ["C", 0.05, 0.35, 0.3124], ["C", 0.95, 0.65, 0.3124], ["C", 0.25, 0.75, 0.3124], ["Si", 0.0, 0.0, 0.2777], ["Si", 0.3, 0.1, 0.2777], ["Si", 0.2, 0.4, 0.2777], ["Si", 0.5, 0.5, 0.2777], ["Si", 0.4, 0.8, 0.2777], ["Si", 0.7, 0.9, 0.2777], ["Si", 0.6, 0.2, 0.2777], ["Si", 0.9, 0.3, 0.2777], ["Si", 0.8, 0.6, 0.2777], ["Si", 0.1, 0.7, 0.2777], ["C", 0.25, 0.25, 0.243], ["C", 0.35, 0.95, 0.243], ["C", 0.45, 0.65, 0.243], ["C", 0.55, 0.35, 0.243], ["C", 0.65, 0.05, 0.243], ["C", 0.75, 0.75, 0.243], ["C", 0.85, 0.45, 0.243], ["C", 0.95, 0.15, 0.243], ["C", 0.05, 0.85, 0.243], ["C", 0.15, 0.55, 0.243], ["Si", 0.1, 0.2, 0.2082], ["Si", 0.2, 0.9, 0.2082], ["Si", 0.3, 0.6, 0.2082], ["Si", 0.4, 0.3, 0.2082], ["Si", 0.5, 1.0, 0.2082], ["Si", 0.6, 0.7, 0.2082], ["Si", 0.7, 0.4, 0.2082], ["Si", 0.8, 0.1, 0.2082], ["Si", 0.9, 0.8, 0.2082], ["Si", 1.0, 0.5, 0.2082], ["C", 0.15, 0.05, 0.1735], ["C", 0.45, 0.15, 0.1735], ["C", 0.35, 0.45, 0.1735], ["C", 0.65, 0.55, 0.1735], ["C", 0.55, 0.85, 0.1735], ["C", 0.85, 0.95, 0.1735], ["C", 0.75, 0.25, 0.1735], ["C", 0.05, 0.35, 0.1735], ["C", 0.95, 0.65, 0.1735], ["C", 0.25, 0.75, 0.1735], ["Si", 0.0, 0.0, 0.1388], ["Si", 0.3, 0.1, 0.1388], ["Si", 0.2, 0.4, 0.1388], ["Si", 0.5, 0.5, 0.1388], ["Si", 0.4, 0.8, 0.1388], ["Si", 0.7, 0.9, 0.1388], ["Si", 0.6, 0.2, 0.1388], ["Si", 0.9, 0.3, 0.1388], ["Si", 0.8, 0.6, 0.1388], ["Si", 0.1, 0.7, 0.1388], ["C", 0.25, 0.25, 0.1041], ["C", 0.35, 0.95, 0.1041], ["C", 0.45, 0.65, 0.1041], ["C", 0.55, 0.35, 0.1041], ["C", 0.65, 0.05, 0.1041], ["C", 0.75, 0.75, 0.1041], ["C", 0.85, 0.45, 0.1041], ["C", 0.95, 0.15, 0.1041], ["C", 0.05, 0.85, 0.1041], ["C", 0.15, 0.55, 0.1041], ["Si", 0.1015, 0.1975, 0.0701], ["Si", 0.1998, 0.8993, 0.0706], ["Si", 0.3019, 0.5998, 0.0684], ["Si", 0.4034, 0.3039, 0.0677], ["Si", 0.4988, 0.0026, 0.071], ["Si", 0.6006, 0.6985, 0.0681], ["Si", 0.7004, 0.3999, 0.0656], ["Si", 0.8009, 0.097, 0.0705], ["Si", 0.9006, 0.7933, 0.0694], ["Si", 0.997, 0.4958, 0.0674], ["C", 0.1523, 0.0473, 0.036], ["C", 0.4508, 0.1494, 0.0353], ["C", 0.3568, 0.454, 0.0301], ["C", 0.6523, 0.5523, 0.0265], ["C", 0.5475, 0.8546, 0.037], ["C", 0.8529, 0.945, 0.0373], ["C", 0.7506, 0.2407, 0.0333], ["C", 0.0507, 0.342, 0.034], ["C", 0.9468, 0.6443, 0.0306], ["C", 0.2474, 0.7521, 0.0358], ["Si", 0.0063, 0.9816, 0.0033], ["Si", 0.2985, 0.1056, 0.0015], ["Si", 0.2002, 0.398, 0.0001], ["Si", 0.4954, 0.5366, 0.9893], ["Si", 0.3926, 0.8205, 0.0035], ["Si", 0.7001, 0.9021, 0.0049], ["Si", 0.6027, 0.176, 0.9991], ["Si", 0.9111, 0.2605, 0.0003], ["Si", 0.798, 0.6231, 0.9888], ["Si", 0.104, 0.6939, 1.0], ["O", 0.2376, 0.7447, 0.4395], ["Ga", 0.2725, 0.7258, 0.5416], ["O", 0.4065, 0.7175, 0.8842], ["O", 0.9508, 0.4543, 0.8711], ["O", 0.363, 0.0441, 0.7722], ["O", 0.9584, 0.2219, 0.7236], ["O", 0.3005, 0.0293, 0.6024], ["O", 0.9472, 0.6518, 0.4391], ["O", 0.1798, 0.0595, 0.4397], ["O", 0.7191, 0.087, 0.6074], ["O", 0.2599, 0.2467, 0.6823], ["O", 0.2368, 0.5912, 0.823], ["O", 0.0203, 0.3972, 0.5453], ["Ga", 0.369, 0.9026, 0.7297], ["O", 0.9112, 0.5635, 0.6111], ["Ga", 0.2104, 0.5615, 0.7678], ["O", 0.3725, 0.7099, 0.6685], ["O", 0.9596, 0.1164, 0.976], ["Ga", 0.0444, 0.9141, 0.5191], ["O", 0.284, 0.5337, 0.5362], ["O", 0.5471, 0.8181, 0.6165], ["Ga", 0.2214, 0.7241, 0.862], ["O", 0.3468, 0.9613, 0.9765], ["O", 0.5073, 0.8386, 0.4398], ["Ga", 0.1831, 0.3882, 0.5142], ["Ga", 0.5339, 0.6307, 0.6494], ["Ga", 0.2166, 0.6105, 0.6586], ["O", 0.8256, 0.5842, 0.9361], ["O", 0.5412, 0.4989, 0.9405], ["O", 0.2085, 0.5118, 0.7096], ["O", 0.257, 0.9066, 0.8454], ["Ga", 0.9084, 0.1085, 0.7722], ["Ga", 0.8803, 0.6693, 0.666], ["O", 0.755, 0.0065, 0.7707], ["Ga", 0.2076, 0.0355, 0.806], ["O", 0.7132, 0.9231, 0.4685], ["O", 0.2409, 0.9136, 0.52], ["Ga", 0.3741, 0.2999, 0.8186], ["O", 0.9944, 0.2526, 0.6269], ["Ga", 0.3664, 0.1443, 0.645], ["O", 0.8876, 0.2423, 0.8134], ["Ga", 0.675, 0.5337, 0.7246], ["O", 0.5665, 0.8724, 0.8253], ["Ga", 0.931, 0.6534, 0.8873], ["O", 0.0778, 0.9956, 0.67], ["O", 0.743, 0.8309, 0.5503], ["Ga", 0.0621, 0.8782, 0.6199], ["Ga", 0.8911, 0.1449, 0.5883], ["O", 0.7341, 0.3975, 0.7645], ["Ga", 0.563, 0.028, 0.7874], ["O", 0.3506, 0.4057, 0.7704], ["Ga", 0.8725, 0.6857, 0.5638], ["O", 0.1565, 0.3489, 0.4592], ["O", 0.5536, 0.9137, 0.7357], ["Ga", 0.3566, 0.3889, 0.7121], ["O", 0.6537, 0.5522, 0.4396], ["O", 0.4566, 0.074, 0.8862], ["O", 0.1912, 0.2245, 0.8246], ["O", 0.1518, 0.5458, 0.9759], ["Ga", 0.5253, 0.2343, 0.9029], ["O", 0.4782, 0.7267, 0.5248], ["O", 0.9065, 0.3805, 0.4649], ["O", 0.217, 0.4627, 0.6195], ["Ga", 0.0726, 0.1841, 0.6781], ["Ga", 0.7072, 0.9006, 0.6047], ["O", 0.2237, 0.787, 0.7423], ["Ga", 0.8472, 0.394, 0.519], ["O", 0.0947, 0.7137, 0.9019], ["O", 0.4336, 0.689, 0.9753], ["O", 0.9679, 0.9643, 0.4688], ["O", 0.0622, 0.9991, 0.7687], ["O", 0.4478, 0.1491, 0.4389], ["Ga", 0.7245, 0.8396, 0.7376], ["O", 0.3738, 0.985, 0.6766], ["O", 0.8778, 0.3575, 0.962], ["Ga", 0.5682, 0.5623, 0.543], ["O", 0.0456, 0.4587, 0.7796], ["Ga", 0.3697, 0.8646, 0.6297], ["O", 0.0538, 0.8416, 0.9771], ["O", 0.3778, 0.4614, 0.4395], ["O", 0.5292, 0.3724, 0.5381], ["O", 0.6576, 0.0335, 0.9764], ["Ga", 0.3256, 0.0677, 0.5453], ["Ga", 0.5983, 0.8788, 0.5136], ["Ga", 0.6764, 0.7061, 0.8238], ["O", 0.7199, 0.236, 0.4404], ["O", 0.225, 0.7737, 0.5991], ["Ga", 0.4852, 0.5428, 0.8862], ["O", 0.7867, 0.2412, 0.5479], ["Ga", 0.6006, 0.2065, 0.5653], ["O", 0.0731, 0.7296, 0.6652], ["Ga", 0.0682, 0.869, 0.7187], ["O", 0.6976, 0.2972, 0.8804], ["O", 0.2477, 0.2491, 0.9758], ["Ga", 0.3754, 0.3992, 0.5807], ["Ga", 0.039, 0.3519, 0.8291], ["O", 0.8721, 0.816, 0.6209], ["O", 0.8602, 0.5058, 0.6991], ["O", 0.6843, 0.677, 0.7654], ["Ga", 0.4405, 0.9026, 0.8686], ["O", 0.8365, 0.746, 0.8484], ["O", 0.7419, 0.7757, 0.9748], ["Ga", 0.9151, 0.3984, 0.7427], ["O", 0.5185, 0.469, 0.6933], ["O", 0.8901, 0.8124, 0.7134], ["Ga", 0.817, 0.4021, 0.9112], ["O", 0.6848, 0.6812, 0.6798], ["O", 0.0337, 0.7336, 0.5361], ["Ga", 0.6957, 0.3408, 0.8207], ["O", 0.4978, 0.5458, 0.5989], ["O", 0.7595, 0.5573, 0.5331], ["O", 0.5497, 0.2144, 0.8074], ["O", 0.0108, 0.0055, 0.5724], ["O", 0.548, 0.2602, 0.9595], ["O", 0.5178, 0.0482, 0.5365], ["O", 0.4113, 0.3665, 0.8733], ["Ga", 0.0372, 0.4263, 0.6035], ["O", 0.6181, 0.5332, 0.8427], ["O", 0.4736, 0.2547, 0.6116], ["O", 0.2725, 0.2525, 0.5459]]}, "structure_after_r2scan": {"lattice_angstrom": [[8.708, 4.354, 0.0], [-4.354, 8.708, 0.0], [0.0, 0.0, 31.362]], "sites_fractional": [["Si", 0.0291, 0.0095, 0.4236], ["Si", 0.3124, 0.1046, 0.4121], ["Si", 0.2338, 0.4069, 0.4185], ["Si", 0.5154, 0.5061, 0.4129], ["Si", 0.3805, 0.7941, 0.4125], ["Si", 0.6635, 0.8942, 0.4201], ["Si", 0.5894, 0.1966, 0.4131], ["Si", 0.8666, 0.3037, 0.422], ["Si", 0.8024, 0.6023, 0.4153], ["Si", 0.0946, 0.6995, 0.4151], ["C", 0.2567, 0.2565, 0.3813], ["C", 0.3472, 0.9494, 0.3794], ["C", 0.4488, 0.6501, 0.3797], ["C", 0.552, 0.3511, 0.3799], ["C", 0.6437, 0.0443, 0.3821], ["C", 0.7452, 0.7557, 0.3843], ["C", 0.8473, 0.4494, 0.3822], ["C", 0.9498, 0.1539, 0.3893], ["C", 0.0488, 0.8564, 0.3841], ["C", 0.1521, 0.5465, 0.3836], ["Si", 0.0994, 0.2035, 0.3493], ["Si", 0.1963, 0.9012, 0.3466], ["Si", 0.299, 0.5982, 0.3464], ["Si", 0.4022, 0.3025, 0.3457], ["Si", 0.4986, 0.9976, 0.3458], ["Si", 0.5999, 0.7021, 0.3467], ["Si", 0.7016, 0.4, 0.3461], ["Si", 0.8004, 0.0979, 0.3496], ["Si", 0.8977, 0.8046, 0.3489], ["Si", 0.0004, 0.4968, 0.3482], ["C", 0.15, 0.05, 0.3124], ["C", 0.45, 0.15, 0.3124], ["C", 0.35, 0.45, 0.3124], ["C", 0.65, 0.55, 0.3124], ["C", 0.55, 0.85, 0.3124], ["C", 0.85, 0.95, 0.3124], ["C", 0.75, 0.25, 0.3124], ["C", 0.05, 0.35, 0.3124], ["C", 0.95, 0.65, 0.3124], ["C", 0.25, 0.75, 0.3124], ["Si", 0.0, 0.0, 0.2777], ["Si", 0.3, 0.1, 0.2777], ["Si", 0.2, 0.4, 0.2777], ["Si", 0.5, 0.5, 0.2777], ["Si", 0.4, 0.8, 0.2777], ["Si", 0.7, 0.9, 0.2777], ["Si", 0.6, 0.2, 0.2777], ["Si", 0.9, 0.3, 0.2777], ["Si", 0.8, 0.6, 0.2777], ["Si", 0.1, 0.7, 0.2777], ["C", 0.25, 0.25, 0.243], ["C", 0.35, 0.95, 0.243], ["C", 0.45, 0.65, 0.243], ["C", 0.55, 0.35, 0.243], ["C", 0.65, 0.05, 0.243], ["C", 0.75, 0.75, 0.243], ["C", 0.85, 0.45, 0.243], ["C", 0.95, 0.15, 0.243], ["C", 0.05, 0.85, 0.243], ["C", 0.15, 0.55, 0.243], ["Si", 0.1, 0.2, 0.2082], ["Si", 0.2, 0.9, 0.2082], ["Si", 0.3, 0.6, 0.2082], ["Si", 0.4, 0.3, 0.2082], ["Si", 0.5, 1.0, 0.2082], ["Si", 0.6, 0.7, 0.2082], ["Si", 0.7, 0.4, 0.2082], ["Si", 0.8, 0.1, 0.2082], ["Si", 0.9, 0.8, 0.2082], ["Si", 1.0, 0.5, 0.2082], ["C", 0.15, 0.05, 0.1735], ["C", 0.45, 0.15, 0.1735], ["C", 0.35, 0.45, 0.1735], ["C", 0.65, 0.55, 0.1735], ["C", 0.55, 0.85, 0.1735], ["C", 0.85, 0.95, 0.1735], ["C", 0.75, 0.25, 0.1735], ["C", 0.05, 0.35, 0.1735], ["C", 0.95, 0.65, 0.1735], ["C", 0.25, 0.75, 0.1735], ["Si", 0.0, 0.0, 0.1388], ["Si", 0.3, 0.1, 0.1388], ["Si", 0.2, 0.4, 0.1388], ["Si", 0.5, 0.5, 0.1388], ["Si", 0.4, 0.8, 0.1388], ["Si", 0.7, 0.9, 0.1388], ["Si", 0.6, 0.2, 0.1388], ["Si", 0.9, 0.3, 0.1388], ["Si", 0.8, 0.6, 0.1388], ["Si", 0.1, 0.7, 0.1388], ["C", 0.25, 0.25, 0.1041], ["C", 0.35, 0.95, 0.1041], ["C", 0.45, 0.65, 0.1041], ["C", 0.55, 0.35, 0.1041], ["C", 0.65, 0.05, 0.1041], ["C", 0.75, 0.75, 0.1041], ["C", 0.85, 0.45, 0.1041], ["C", 0.95, 0.15, 0.1041], ["C", 0.05, 0.85, 0.1041], ["C", 0.15, 0.55, 0.1041], ["Si", 0.1013, 0.1979, 0.0701], ["Si", 0.1997, 0.8998, 0.0705], ["Si", 0.3025, 0.5999, 0.0682], ["Si", 0.4035, 0.3037, 0.0678], ["Si", 0.4989, 0.0024, 0.071], ["Si", 0.6008, 0.6988, 0.0681], ["Si", 0.7007, 0.3999, 0.0661], ["Si", 0.8004, 0.097, 0.0708], ["Si", 0.9005, 0.7949, 0.0695], ["Si", 0.9974, 0.4968, 0.0679], ["C", 0.1517, 0.0478, 0.0361], ["C", 0.4508, 0.1494, 0.0355], ["C", 0.3585, 0.4541, 0.0303], ["C", 0.655, 0.5523, 0.0271], ["C", 0.5472, 0.8547, 0.0371], ["C", 0.852, 0.9462, 0.0374], ["C", 0.75, 0.2405, 0.0346], ["C", 0.0505, 0.3434, 0.0345], ["C", 0.9481, 0.6462, 0.0317], ["C", 0.2479, 0.753, 0.0359], ["Si", 0.0046, 0.985, 0.0036], ["Si", 0.2986, 0.1053, 0.0021], ["Si", 0.201, 0.3984, 0.0011], ["Si", 0.5007, 0.5361, 0.9898], ["Si", 0.3933, 0.8195, 0.0036], ["Si", 0.699, 0.9032, 0.0052], ["Si", 0.6031, 0.1779, 0.0003], ["Si", 0.9085, 0.2642, 0.0019], ["Si", 0.8025, 0.6252, 0.9906], ["Si", 0.1041, 0.6957, 0.0009], ["O", 0.2405, 0.747, 0.4404], ["Ga", 0.2977, 0.7541, 0.5431], ["O", 0.4365, 0.7394, 0.887], ["O", 0.9828, 0.4621, 0.8758], ["O", 0.3933, 0.0721, 0.7767], ["O", 0.9916, 0.2486, 0.7249], ["O", 0.3353, 0.0605, 0.6029], ["O", 0.9486, 0.6535, 0.4396], ["O", 0.1816, 0.0627, 0.4403], ["O", 0.7515, 0.1157, 0.6092], ["O", 0.2906, 0.2748, 0.6829], ["O", 0.2878, 0.6184, 0.8232], ["O", 0.0497, 0.432, 0.5455], ["Ga", 0.3994, 0.9419, 0.7302], ["O", 0.9387, 0.5918, 0.6124], ["Ga", 0.243, 0.5568, 0.7727], ["O", 0.4051, 0.7397, 0.6693], ["O", 0.9586, 0.1221, 0.9769], ["Ga", 0.0733, 0.9426, 0.5188], ["O", 0.3115, 0.5612, 0.538], ["O", 0.5827, 0.847, 0.619], ["Ga", 0.2526, 0.7421, 0.8638], ["O", 0.3471, 0.961, 0.977], ["O", 0.5128, 0.8388, 0.4402], ["Ga", 0.2139, 0.4147, 0.5143], ["Ga", 0.5668, 0.6621, 0.6501], ["Ga", 0.2489, 0.6394, 0.6624], ["O", 0.8501, 0.5956, 0.9378], ["O", 0.5557, 0.5065, 0.9405], ["O", 0.2444, 0.5393, 0.7134], ["O", 0.2823, 0.9246, 0.848], ["Ga", 0.9365, 0.1328, 0.7727], ["Ga", 0.9127, 0.6982, 0.667], ["O", 0.786, 0.0277, 0.7723], ["Ga", 0.2327, 0.0497, 0.8077], ["O", 0.7215, 0.935, 0.4663], ["O", 0.2693, 0.9436, 0.521], ["Ga", 0.404, 0.3006, 0.8196], ["O", 0.0251, 0.2844, 0.6277], ["Ga", 0.3997, 0.1764, 0.6449], ["O", 0.9107, 0.2594, 0.8156], ["Ga", 0.7091, 0.5607, 0.7264], ["O", 0.6016, 0.8933, 0.8291], ["Ga", 0.9609, 0.6641, 0.8911], ["O", 0.1098, 0.0259, 0.6697], ["O", 0.7728, 0.8591, 0.551], ["Ga", 0.0938, 0.9072, 0.6198], ["Ga", 0.9219, 0.1753, 0.5894], ["O", 0.7667, 0.4233, 0.7663], ["Ga", 0.5969, 0.0466, 0.7907], ["O", 0.3756, 0.4075, 0.7715], ["Ga", 0.9033, 0.7136, 0.5643], ["O", 0.1645, 0.3597, 0.4624], ["O", 0.5811, 0.9343, 0.7395], ["Ga", 0.3911, 0.4128, 0.7131], ["O", 0.6557, 0.5541, 0.4402], ["O", 0.4797, 0.101, 0.8821], ["O", 0.2168, 0.2362, 0.8282], ["O", 0.15, 0.5456, 0.9775], ["Ga", 0.5458, 0.2576, 0.9044], ["O", 0.5053, 0.7564, 0.5288], ["O", 0.913, 0.3811, 0.4648], ["O", 0.2464, 0.4951, 0.6218], ["Ga", 0.1035, 0.2138, 0.6782], ["Ga", 0.7407, 0.9304, 0.6052], ["O", 0.2556, 0.8305, 0.7406], ["Ga", 0.8775, 0.4214, 0.5187], ["O", 0.1285, 0.7179, 0.9039], ["O", 0.4338, 0.6864, 0.9762], ["O", 0.9751, 0.9726, 0.4713], ["O", 0.0877, 0.0224, 0.7705], ["O", 0.4498, 0.1502, 0.4397], ["Ga", 0.7541, 0.8649, 0.7381], ["O", 0.4189, 0.0203, 0.6769], ["O", 0.859, 0.3652, 0.966], ["Ga", 0.5995, 0.5911, 0.5436], ["O", 0.0748, 0.4722, 0.7851], ["Ga", 0.4046, 0.8958, 0.6306], ["O", 0.0511, 0.8432, 0.978], ["O", 0.3808, 0.4633, 0.4404], ["O", 0.5581, 0.4025, 0.5391], ["O", 0.656, 0.0355, 0.9771], ["Ga", 0.3557, 0.0977, 0.5456], ["Ga", 0.6249, 0.9055, 0.5149], ["Ga", 0.709, 0.7265, 0.8257], ["O", 0.7212, 0.2394, 0.441], ["O", 0.2576, 0.8073, 0.6006], ["Ga", 0.5095, 0.5609, 0.8861], ["O", 0.8163, 0.2762, 0.5512], ["Ga", 0.6313, 0.2374, 0.5662], ["O", 0.1042, 0.7568, 0.6662], ["Ga", 0.0979, 0.8993, 0.7184], ["O", 0.7195, 0.3157, 0.8815], ["O", 0.2474, 0.2495, 0.9769], ["Ga", 0.4061, 0.4314, 0.5815], ["Ga", 0.0645, 0.3579, 0.8335], ["O", 0.9045, 0.8449, 0.6216], ["O", 0.898, 0.5378, 0.7026], ["O", 0.7211, 0.7029, 0.7672], ["Ga", 0.4678, 0.9233, 0.8702], ["O", 0.8691, 0.757, 0.8517], ["O", 0.7407, 0.775, 0.9758], ["Ga", 0.9472, 0.4237, 0.7451], ["O", 0.5509, 0.497, 0.6959], ["O", 0.9194, 0.8444, 0.7131], ["Ga", 0.8398, 0.4163, 0.9129], ["O", 0.7175, 0.7065, 0.6816], ["O", 0.0682, 0.7632, 0.5388], ["Ga", 0.7227, 0.3623, 0.822], ["O", 0.5319, 0.5742, 0.6001], ["O", 0.7903, 0.5855, 0.5338], ["O", 0.5844, 0.2342, 0.8072], ["O", 0.0408, 0.0356, 0.5728], ["O", 0.549, 0.2676, 0.9615], ["O", 0.549, 0.0772, 0.5385], ["O", 0.4359, 0.3849, 0.8723], ["Ga", 0.0682, 0.4583, 0.6038], ["O", 0.6468, 0.5533, 0.8437], ["O", 0.5071, 0.2885, 0.6127], ["O", 0.3016, 0.2823, 0.5477]]}, "definitions": "The barrier for holes is the channel's valence edge less the insulator's, and that for electrons is the insulator's conduction edge less the channel's. By our own rule, the glass's valence edge passes over one filled level for every 20 anions, which in oxides usually puts it 0.2 to 0.7 eV under the highest, and with nitrogen can put it further. Its conduction edge passes over up to as many empty levels that are spread over fewer than ten atoms.", "run_times": ["r²SCAN and HSE06 on the channel's crystal in our DFT code (8 atoms): 9 s on 16 vCPUs (AMD EPYC).", "melt, quench and vibrations of the glass with PET-MAD, 6 runs (125 atoms): 2,142 to 2,286 s each on 4 vCPUs (AMD EPYC).", "r²SCAN relaxation of the glass in our DFT code, 6 runs (125 atoms): 135 to 645 s each on 16 vCPUs (AMD EPYC, Intel Xeon).", "levels of the glass in our DFT code, once with HSE06 and twice with dielectric-dependent PBE0, 6 runs (125 atoms): 434 to 827 s each on 16 vCPUs (AMD EPYC).", "melt and quench of the insulator on the channel with PET-MAD, 10 runs (250 atoms): 698 to 1,848 s each on 16 vCPUs (AMD EPYC, Intel Xeon).", "r²SCAN relaxation of the stack in our DFT code, 10 runs (250 atoms): 93 to 293 s each on 16 vCPUs (AMD EPYC, Intel Xeon)."]}